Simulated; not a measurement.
{"formula": "Ta2NiRh", "space_group": "P4mm", "property": "electric field gradients and quadrupole couplings", "method": {"name": "r²SCAN", "program": "our DFT code", "known_error": "In our tests on 74 crystals, 83 quadrupole couplings of various elements lay typically 10% from the measured ones, and within 25% four times in five, though small ones can be far off."}, "notes": ["The gradients are for atoms at rest. Vzz is the tensor's principal value of largest size. A coupling is the size of eQVzz/h, for the isotope's tabulated quadrupole moment Q (Stone, IAEA, INDC(NDS)-0833, 2021). A site's number counts its element's sites in the structure's order.", "Spin–orbit coupling is left out, which can move the gradients at and beside Ta. In our tests it moved some heavy elements' by next to nothing, and Bi's in Bi₂Se₃ by over half.", "The gradient at Ni is less sure than the known error says. In our repeats of gradients over 0.3 × 10²¹ V/m² that passed our other checks, our DFT code's and VASP's sizes differed by over a quarter at 17 of 48 sites of Ni and 12 of 44 of Ir, against 4% of all others."], "caution": "Some of these results are doubtful; see the notes after them.", "structure": {"cell": {"a": 3.179, "c": 5.971}, "sites": [["Ta", "1a", 0, 0, 0], ["Ta", "1b", 0.5, 0.5, 0.3076], ["Ni", "1a", 0, 0, 0.5104], ["Rh", "1b", 0.5, 0.5, 0.7647]], "relaxed_in": "r²SCAN", "starting_structure": "a calculated one from the Alexandria database"}, "values": {"sites": {"Ta1": {"Vzz_1e21_V_per_m2": 1.09, "asymmetry": 0.0, "isotope": "181Ta", "quadrupole_coupling_size_MHz": 83.8, "highest_NQR_line_MHz": 18.0}, "Ta2": {"Vzz_1e21_V_per_m2": 6.97, "asymmetry": 0.0, "isotope": "181Ta", "quadrupole_coupling_size_MHz": 534, "highest_NQR_line_MHz": 115}, "Ni": {"Vzz_1e21_V_per_m2": -3.75, "asymmetry": 0.0, "Vzz_axis": "along c", "isotope": "61Ni", "quadrupole_coupling_size_MHz": 14.7, "highest_NQR_line_MHz": 7.34}, "Rh": {"Vzz_1e21_V_per_m2": -11.9, "asymmetry": 0.0}}}, "ground_state": {"method": "r²SCAN", "program": "our DFT code", "energy_above_hull_meV_per_atom": 31, "magnetic_order": "none"}, "notes_on_the_results": {"notes": ["By Löwdin's projections, Ni's d orbitals hold 8.81 electrons, and dxy + dx²−y² − (dxz + dyz)/2 − dz² is +0.01, with z along the axis of Vzz. These counts move charge from anions to cations, so they compare only between sites with like neighbours, and to about 0.03 electron. A positive imbalance makes Vzz more positive, but uneven p orbitals, which aren't counted, often outweigh it.", "At Ta1, Ta2 and Rh, a coarser mesh of k-points may change the gradient by up to a quarter, or by 0.04 × 10²¹ V/m² where it is small."]}, "run_times": {"this_property": ["Our DFT code, r²SCAN single point with electric field gradients (4 atoms, 16,250 k-points): 26 s on 16 vCPUs (AMD EPYC).", "Our DFT code, r²SCAN single point with electric field gradients (4 atoms, 6,498 k-points): 45 s on 4 vCPUs (AMD EPYC).", "Our DFT code, r²SCAN single point (4 atoms, 3,468 k-points): 35 s on 4 vCPUs (AMD EPYC).", "Together these used 12 vCPU-minutes."]}}